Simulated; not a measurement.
{"formula": "La5Co2Zn", "space_group": "I4/mcm", "property": "relaxed structure and formation energy", "method": {"name": "r²SCAN", "program": "dft", "known_error": "On magnetic metals in our tests, it missed measured formation enthalpies by 0.08 eV per atom and volumes by 2% on average. Its competing phases and elements may have used any of our builds. Put on one zero, their energies agreed within 0.13 meV per atom in nine of ten, but about one magnetic run in fifty ended in another state."}, "notes": ["A learned potential took the relaxation's first steps, and DFT finished it. No distortion of lower symmetry was looked for, except any that an order of spins or orbitals brings, so the crystal may be unstable against one.", "The hull is built from a list of measured and predicted phases of these elements, in the same method. Most of those were relaxed by a learned potential and then loosely by DFT, which in a few left the potential's cell as it was.", "In our tests the cohesive energies of 22 transition metals missed by 0.4 eV per atom on average, and a compound carries its elements' errors in proportion.", "The states at the Fermi level are averaged over about 0.1 eV.", "A label such as La1 counts that element's sites, in the structure's order.", "The formation energy is relative to double hcp La, ferromagnetic fcc Co (lower in r²SCAN than its usual form) and hcp Zn.", "Our list of phases has no other structure of this formula, so none was compared.", "r²SCAN puts the magnetic metals Cr, Fe and Co too low in energy beside many of their compounds, so one that has been made can seem unstable, most of all where that element is among its competing phases. In our tests, the formation energies of CoSb, Co₂P, Zr₂Co, HfCo₂, FeGe, FeSi and Cr₃Si lay about 0.1 to 0.2 eV per atom above measured ones, but those of Pt's alloys with Cr or Fe (CrPt₃, FePt, FePt₃ and Fe₃Pt) lay about as far below.", "r²SCAN can give a metal moments that are too large, or that the real one lacks, and can choose the wrong order."], "caution": "Some of these results are doubtful; see the notes after them.", "structure": {"cell": {"a": 8.104, "c": 13.156}, "sites": [["La", "4c", 0, 0, 0], ["La", "16l", 0.1577, 0.6577, 0.1369], ["Co", "8h", 0.3675, 0.8675, 0], ["Zn", "4a", 0, 0, 0.25]], "relaxed_in": "r²SCAN", "before_relaxation": {"source": "a calculated one from the Alexandria database", "space_group": "I4/mcm", "cell": {"a": 7.894, "c": 13.714}, "sites": [["La", "4c", 0, 0, 0], ["La", "16l", 0.1615, 0.6615, 0.1331], ["Co", "8h", 0.3685, 0.8685, 0], ["Zn", "4a", 0, 0, 0.25]]}}, "values": {"formation_energy_eV_per_atom": -0.053, "energy_above_hull_meV_per_atom": 77, "cohesive_energy_eV_per_atom": 3.88, "band_gap_eV": 0.0, "states_at_fermi_level_per_eV_per_atom": 0.83, "unenhanced_sommerfeld_coefficient_mJ_per_K2_per_mol_of_atoms": 1.97, "density_g_per_cm3": 6.75, "volume_Å3_per_atom": 27.0, "magnetic_order": "antiferromagnetic", "kind_of_order_is_decided_in_this_method": true, "net_moment_μB_per_formula_unit": 0.0, "dimensions_of_bonding": 3, "is_polar": false, "nearest_neighbours_Å": {"La–Co": 2.97, "La–Zn": 3.29}, "neighbours": {"La1": "4 Co at 3.17 Å, 2 Zn at 3.29 Å and 8 La at 3.55 Å", "La2": "3 Co (2 at 2.97 and 1 at 3.00 Å), 2 Zn at 3.40 Å and 7 La at 3.55 to 3.92 Å", "Co": "8 La (4 at 2.97, 2 at 3.00 and 2 at 3.17 Å) and 1 Co at 3.04 Å", "Zn": "10 La (2 at 3.29 and 8 at 3.40 Å)"}, "lowest_mixture_of_other_formulas": [{"formula": "LaCo", "space_group": "P6_3/mmc", "share_of_atoms": 0.417, "formation_energy_eV_per_atom": -0.07, "structure_is_from": "our own calculations"}, {"formula": "La2Zn", "space_group": "I4/mmm", "share_of_atoms": 0.375, "formation_energy_eV_per_atom": -0.242, "structure_is_by_analogy": true}, {"formula": "La4Co", "space_group": "I4_1/amd", "share_of_atoms": 0.208, "formation_energy_eV_per_atom": -0.05, "structure_is_from": "Alexandria"}], "energy_above_that_mixture_meV_per_atom": 77}, "notes_on_the_results": {"notes": ["In a separate calculation of its elastic constants at 0 K, a strain lowered the structure's energy, so it came out mechanically unstable. These values are for it undistorted.", "In its magnetic order, a distortion strains the crystal by up to 0.4% and shifts atoms by up to 0.02 Å, which is averaged out in the structure that is given."]}, "run_times": {"relaxation_and_ground_state": ["The learned potential PET-OMat, first guess at the structure, which DFT may not use (16 atoms): 9 s on 4 vCPUs (AMD EPYC).", "r²SCAN single point, 2 runs (16 atoms): 18 s (5×5×5 k-mesh, light settings) and 28 s (3×3×3 k-mesh, spin-polarised) on 4 vCPUs (AMD EPYC).", "r²SCAN single point, 14 runs (spin-polarised): from 15 s to 95 s (both of those: 16 atoms, 5×5×5 k-mesh, light settings) on 16 vCPUs, summing to 8.6 min.", "r²SCAN relaxation, 2 runs (spin-polarised, 5 steps): 51 s (16 atoms, 5×5×5 k-mesh) and 60 s (32 atoms, 60 k-points) on 16 vCPUs (AMD EPYC).", "r²SCAN single point with band energies (32 atoms, 108 k-points, bands at 55 k-points, spin-polarised): 2.5 min on 16 vCPUs (AMD EPYC).", "Together these used 3.5 vCPU-hours."]}}